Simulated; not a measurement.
{"formula": "Hf5N2", "space_group": "C2/c", "property": "surface energy and work function", "of": {"face": "(3 3 1)", "termination": "Hf5N2, with Hf5N2 at 1.60 Å beneath it as cut"}, "method": {"name": "r²SCAN on a slab", "program": "dft", "known_error": "In our r²SCAN tests, work functions were 0.2 eV too low on average and up to 0.7 (37 faces of 16 crystals), and five elements' mean surface energies within 21% of measurement; compounds' are untested."}, "notes": ["The surface stress is rough: in our test on one face of a metal, it went from 0.8 to 1.9 N/m with the mesh and the thickness.", "The cut breaks 41.6 Hf–Hf (3.09 to 3.38 Å) and 11.1 Hf–N (2.22 to 2.26 Å) bonds per nm², for the two new faces together.", "The slab is bare and stoichiometric. A learned potential (PET-OMat) chose its cut and starting positions, from which r²SCAN relaxed it. A reconstruction may have been missed, and no other thickness was tried.", "The values leave out spin–orbit coupling."], "structure": {"cell": {"a": 14.201, "b": 5.502, "c": 6.095, "beta": 104.47}, "sites": [["Hf", "4e", 0, 0.0885, 0.25], ["Hf", "8f", 0.1024, 0.4258, 0.9634], ["Hf", "8f", 0.2027, 0.0749, 0.6394], ["N", "8f", 0.1507, 0.2478, 0.3018]], "relaxed_in": "r²SCAN", "starting_structure": "a calculated one from the Alexandria database", "slab": {"atoms": 98, "thickness_A": 11.2, "surface_cell": {"a": 7.61, "b": 19.1, "gamma": 83.2}}}, "values": {"surface_energy_J_per_m2": 2.33, "work_function_eV": 3.26, "tensile_surface_stress_averaged_over_directions_N_per_m": 2.0, "outer_atoms_move_out_from_slab_middle_A": {"Hf": {"least": -0.15, "greatest": -0.01}, "N": {"least": -0.21, "greatest": -0.11}}}, "ground_state": {"method": "r²SCAN", "program": "dft", "energy_above_hull_meV_per_atom": 24, "magnetic_order": "none"}, "notes_on_the_results": {"notes": ["Another cut of this face gives 2.42 J/m²."]}, "run_times": {"this_property": ["The learned potential PET-OMat, first guess at the structure, which DFT may not use (14 atoms): 11 s on 4 vCPUs (AMD EPYC).", "The learned potential PET-OMat, screening and relaxations of candidate slabs, 4 runs (at most 112 atoms): from 52 s (1 face) to 4.8 min (20 faces) on 16 vCPUs (AMD EPYC), summing to 7.8 min.", "r²SCAN relaxation in a fixed cell (28 atoms, 42 k-points, cell with vacuum, 5 steps): 91 s on 4 vCPUs (AMD EPYC 9R45).", "r²SCAN single point, 2 runs: 1.7 min (28 atoms, 90 k-points, cell with vacuum) and 2.5 min (14 atoms, 900 k-points) on 4 vCPUs (Intel Xeon).", "r²SCAN single point (28 atoms, 450 k-points): 2.4 min on 16 vCPUs (Intel Xeon).", "r²SCAN relaxation in a fixed cell, 4 runs (cell with vacuum): from 2.8 min (56 atoms, 24 k-points, 5 steps) to 12 min (98 atoms, 14 k-points, 7 steps) on 16 vCPUs (Intel Xeon), summing to 31 min.", "r²SCAN single point, 6 runs: from 75 s (14 atoms, 1,200 k-points) to 10 min (98 atoms, 24 k-points, cell with vacuum) on 16 vCPUs (Intel Xeon), summing to 35 min.", "Together these used 21 vCPU-hours.", "These runs were for 5 cuts of its faces together."]}}